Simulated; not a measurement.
{"title": "A matched pair for the selective deposition of HfO₂: Hf(NMe₂)₄, with aniline as the inhibitor, on TiN(100) and on HfO₂", "precursor": "Hf(NMe₂)₄ [tetrakis(dimethylamido)hafnium]", "inhibitor": "aniline", "co-reactant": "H₂O [water]", "series": ["Selective deposition: Hf(NMe₂)₄ [tetrakis(dimethylamido)hafnium], after aniline, on two surfaces. The first is each member in turn, and the second is amorphous HfO₂ with 6.7 OH per nm²", "Selective deposition: each precursor, after aniline, on two surfaces. The first is bare TiN(100), and the second is amorphous HfO₂ with 6.7 OH per nm²", "Selective deposition: Hf(NMe₂)₄ [tetrakis(dimethylamido)hafnium], after each inhibitor, on two surfaces. The first is bare TiN(100), and the second is amorphous HfO₂ with 6.7 OH per nm²"], "method": "Plane-wave PAW DFT, on periodic slabs. Learned potentials quenched any glass and proposed the poses and paths, and r²SCAN+rVV10 refined the lowest, so it gives the structures, bond lengths and charges. The other functionals' energies are single points on those structures, with hybrids only where the slab has a gap. A lower pose or path may exist, and only a few sorts of first reaction were searched. On a layer those were up to three sorts at what is left of the surface, and one attack on the inhibitor.", "known_errors": "Such calculations failed our test of whether they predict a measured selectivity. A kinetic rule, which we fixed beforehand, turned their energies into a call of growth on one surface, on the other, or with no selectivity. It was right for 22 of 50 published cases (44%), where always saying “no selectivity” is right for 25. Of the 25 selective cases it got 6 and had 3 backwards, and it called 9 of the other 25 selective. Where all the functionals agreed it was right for 19 of 38. On 24 further cases it got 11, as does that same guess. This tests the slabs, the energies and that rule together, and says nothing of any one energy's accuracy. The simpler comparisons of rates that are given here weren't tested themselves, and neither they nor the methods' agreement should be read as a forecast of whether or where a film grows. Each surface is one small, ideal patch, which is taken to stay as it is. A rate is that of the most reactive site that was found, however scarce, so a face with few such sites can seem as reactive as one with many. Steps, grain boundaries, dirt, later reactions, the precursor's decomposition in the gas and the growth of nuclei are left out, so a ratio of first steps' rates isn't a film's selectivity. This method's transition states missed our check against measurements: r²SCAN+rVV10 put 18 of 19, mostly of small molecules on silicon and metals, lower against the gas than experiments do, and was off by 0.38 eV on average (76% of their mean size, or 3.7 decades in a rate at 250 °C), and rev-vdW-DF2 by 0.30 eV (59%). A second check judged r²SCAN+rVV10's mean errors by pass marks that we fixed beforehand. Its measurements are mostly of small molecules, and its desorptions mostly of weakly bound ones, near 200 K. The 55 free-energy barriers to desorption from metals were 22% off, mostly too high, which passes, but is no better than guessing one value for all (rev-vdW-DF2 was 30% off, mostly too low, and misses). Without Au and Ag r²SCAN+rVV10's error is 32%, which would miss. The 31 on bare oxides and graphite were 18% off, which passes (rev-vdW-DF2 was 29% off, and misses). The 20 prefactors of desorption were 1.5 decades off, mostly too high, which only just passes, but is no better than guessing one value for all. The 16 free-energy barriers to a first reaction on metals were 26% off, mostly too low, which misses (rev-vdW-DF2 was 26% off, mostly too low, and misses). The 14 free-energy barriers to a layer's decomposition on metals were 51% off, mostly too high, which misses, and is no better than guessing one value for all (rev-vdW-DF2 was 50% off, and misses). The worst was four times too high, in a perfect layer that left its fragments no free site, and 3 more layers gave no value. The 10 chances that a precursor reacts at a collision were 4.2 decades off, too high in 8, which misses, and is no better than guessing one value for all (rev-vdW-DF2 was 4.0 decades off, too high in 8, and misses). About half of those references are our estimates from the dose that saturates a face, whereas the calculation is for its best site. The 12 chances that H₂ or CH₄ reacts at a collision with a metal were 1.6 decades off, too high in 12, which passes (rev-vdW-DF2 was 1.0 decades off, too high in 10, and passes). The 43 full layers' densities were 27% off, which misses. On metals the outcome was right for 42 of 43 molecules that react on heating, and 18 of 27 that leave whole, which misses. Another 5 of its slowest cases hadn't ended. No rate was checked for a precursor of Mo, Ru or Hf, on a native oxide, or for any precursor on a layer. ", "definitions": "Energies are electronic ones, in eV, with no zero-point term. A binding energy, a top and a reaction energy count from the surface and the molecule apart, and are negative where they lie lower. A reaction's top is its highest saddle, or what stands in for one, and its products may lie higher still. Its barrier is that top above the whole molecule's bound state, as it's given. No barrier was searched between that state and the gas or a path's start, so the desorption barrier is taken as the binding's size. A reaction's values are those of the site where its path was followed, and its product may lie lower at another. A table of the fastest reaction's rates takes each method's own fastest at each temperature. But on a layer each reaction's way in from the gas was followed too, and gives the top where it's the harder step. A layer's loss counts from the intact layer, with any co-reactant apart. It's that of one of the better-held molecules, so a weaker one may go sooner, and the last ones later. A method that has no value for it is given r²SCAN+rVV10's in the fates. Those and the uptakes are a freshly dosed layer's, before any co-reactant. A star marks what is bound to the surface, and ·H a molecule or ligand that has taken up a hydrogen.", "rates": {"about": "Rates are by transition-state theory, from each named method's energies on r²SCAN+rVV10's structures, with a value for each temperature. The spread is the range of the methods' logarithms. rev-vdW-DF2 and optB88-vdW are close kin, so their agreement shows little. Gases are ideal, with their translation, rigid rotation, symmetry number and spin. Calculated vibrations are r²SCAN+rVV10's harmonic ones, of the whole molecule and of the surface's light atoms that it engages. A small imaginary one counts as real, and any under 50 cm⁻¹ is raised to that. Estimated vibrations come from a rule of ours, which turns a gas's rigid motions into soft vibrations and is fitted to calculated ones, so their prefactors are only typical ones. On 919 calculated states, most of them outside that fit, it misses the free energy's thermal part by 12% on average (about 13-fold in a rate at 280 °C), and by far more with bulky ligands, so it's shifted to match a like calculated state where there is one. For a bulky precursor that is bonded or reacting on an insulator's layer, that shift instead comes from fits of ours to how tightly its structure is held, made on about 4,000 calculated states. With each face left out in turn, they miss those states' thermal part by 5% on average (about threefold in a rate at 250 °C). They're less sure in the most crowded states, and at a top that is no saddle. On a conductor's layer the same fits are used, and are less sure, since they were made on insulators. They're corrected there by half of their mean miss on the clean face, for that precursor or else for others. Every site is taken to cover 0.2 nm², to match the calculated one, to ignore its neighbours and to trap each molecule that strikes it while it's empty. Desorption follows from that by detailed balance. “At once” marks a constant over kT/h, about 10¹³ s⁻¹, where this theory fails and no spread is given. A reaction's rate is how fast an unreacted site is converted for good, if that were its only reaction. A product can fall back until its by-product leaves, or until a further step uses it up, which is assumed to take a second. Only the time that a site spends unreacted is counted, so a rate can exceed that step's. A layer's group that leaves as a molecule counts as lost only once it's in the gas. An H atom that splits off an arriving molecule on a metal is assumed not to return. The rate includes the wait for a molecule, so it can't exceed the collisions, and methods that all reach that limit may still differ on the barrier. Tunnelling, other conformers and a weakly bound molecule's free gliding are left out, so the spread isn't the whole error. These are single steps on an ideal face, and not rates of growth.", "celsius": [150, 250, 350], "pressures_Pa": {"precursor": 10, "inhibitor": 100, "co-reactant": 100}}, "surfaces": {"TiN(100)": {"is": "bare TiN(100)", "work_function_eV": {"r²SCAN+rVV10": 2.79}}, "HfO₂": {"is": "amorphous HfO₂ with 6.7 OH per nm²", "note": "This is one patch of 1.2 nm² of one glass, whose sites differ from each other and from other patches'.", "slab's_band_edges_from_the_vacuum_eV": {"r²SCAN+rVV10": {"highest_filled": -5.69, "lowest_empty": -1.4}, "HSE06-D3(BJ)": {"highest_filled": -6.39, "lowest_empty": -1.07}}}}, "precursor_on_the_clean_surfaces": {"TiN(100)": {"cell": "1.16 nm², 104 atoms before the gas, 3×3 k-points and 510 eV", "whole_molecule": {"held_by": "1 bond between its Hf and the face's N and 3 bonds between its N and the face's Ti", "shortest_distances_Å": {"its Hf to the face's N": 2.29, "its N to the face's Ti": 2.28}, "its_most_stretched_bond": "Hf–N, by 8%", "bader_charge_of_the_bound_molecule_e": -0.21, "binding_energy_eV": {"r²SCAN+rVV10": -3.03, "rev-vdW-DF2": -2.52, "optB88-vdW": -2.81, "spread": "0.51 eV (17%)"}, "vibrations": "calculated", "desorption": {"log10_rate_constant_per_second": {"r²SCAN+rVV10": [-11.3, -4.6, -0.1], "rev-vdW-DF2": [0.4, 4.1], "optB88-vdW": [-8.6, -2.5]}}}, "fastest_reaction_by_r²SCAN+rVV10_at_250_C": {"equation": "Hf(NMe₂)₄ → C₈H₂₃HfN₄* + H*, by C–H scission, on the face's metal atoms", "doubts": ["Some of these results are doubtful; see the notes after them."], "sort": "scission of one of its C–H bonds on the face's metal atoms", "lengths_at_its_top_Å": {"C–H, parting": 1.55}, "bader_charge_of_the_gas's_atoms_at_its_end_e": -1.19, "reaction_energy_eV": {"r²SCAN+rVV10": -2.97, "rev-vdW-DF2": -2.24, "optB88-vdW": -2.57, "spread": "0.73 eV (25%)"}, "vibrations": "calculated", "notes_on_the_results": {"doubts": ["By r²SCAN+rVV10 at 250 °C its H could return within a second, so its rate holds only if that H is carried off.", "On its path the molecule comes near its periodic image, so the values include that contact."]}}, "other_reactions": [{"equation": "Hf(NMe₂)₄ → Hf(NMe₂)₃* + NMe₂*", "doubts": ["Some of these results are doubtful; see the notes after them."], "r²SCAN+rVV10": {"reaction_energy_eV": -2.35}, "notes_on_the_results": {"doubts": ["At 250 °C its product mostly falls back.", "On its path the molecule comes near its periodic image, so the values include that contact."]}}, {"equation": "Hf(NMe₂)₄ → C₈H₂₃HfN₄* + H*, by C–H scission, with the H going to the face's N", "doubts": ["Some of these results are doubtful; see the notes after them."], "r²SCAN+rVV10": {"reaction_energy_eV": -1.96}, "notes_on_the_results": {"doubts": ["At 250 °C its product mostly falls back.", "On its path the molecule comes near its periodic image, so the values include that contact."]}}]}, "HfO₂": {"cell": "1.19 nm², 105 atoms before the gas, 1×1 k-points and 540 eV", "doubts": ["Some of these results are doubtful; see the notes after them."], "whole_molecule": {"held_by": "1 bond between its Hf and the face's O, 1 bond between its N and the face's Hf and 1 hydrogen bond between its N and the face's H", "shortest_distances_Å": {"its Hf to the face's O": 2.13, "its N to the face's Hf": 2.33, "its N to the face's H": 1.88}, "its_most_stretched_bond": "Hf–N, by 11%", "bader_charge_of_the_bound_molecule_e": 0.07, "binding_energy_eV": {"r²SCAN+rVV10": -2.19, "rev-vdW-DF2": -1.83, "optB88-vdW": -2.14, "HSE06-D3(BJ)": -2.18, "ωB97M-V": -2.24, "spread": "0.41 eV (19%)"}, "vibrations": "calculated", "desorption": {"log10_rate_constant_per_second": {"r²SCAN+rVV10": [-2.5, 2.2, 5.5], "rev-vdW-DF2": [5.7, 8.3], "optB88-vdW": [-1.9, 2.7, 5.9], "HSE06-D3(BJ)": [-2.4, 2.3, 5.5], "ωB97M-V": [-3.2, 5.0]}}}, "fastest_reaction_by_r²SCAN+rVV10_at_250_C": {"equation": "O–H* + Hf(NMe₂)₄ → O–Hf(NMe₂)₃* + HNMe₂", "doubts": ["Some of these results are doubtful; see the notes after them."], "sort": "exchange of its NMe₂ with the face's O–H", "lengths_at_its_top_Å": {"O–H, parting": 1.1, "Hf–O, forming": 2.56}, "desorption_barrier_of_the_by_product_eV": {"r²SCAN+rVV10": 1.08, "rev-vdW-DF2": 0.94, "optB88-vdW": 1.08, "HSE06-D3(BJ)": 0.92, "ωB97M-V": 1.17, "spread": "0.25 eV (23%)"}, "vibrations": "calculated and estimated", "notes_on_the_results": {"doubts": ["Another proposed path, which might be lower, came to nothing in DFT."]}}, "other_reactions": [{"equation": "Hf(NMe₂)₄ → HfC₈H₂₄N₄(H)*, with what it took from the face in brackets", "no_result": "DFT followed it, but its top, its product or its rate was unsound, so its values are left out. As calculated it wasn't clearly faster than those that are given, though it might be."}, {"equation": "Hf(NMe₂)₄ → Hf(NMe₂)₃* + NMe₂*", "no_result": "DFT followed it, but its top, its product or its rate was unsound, so its values are left out. As calculated it wasn't clearly faster than those that are given, though it might be."}], "notes_on_the_results": {"doubts": ["The face has rearranged under the bound molecule, in that 1 of its Hf–O bonds parted. The binding includes that, and no barrier to it was searched for."]}}}, "inhibitor_on_the_clean_surfaces": {"TiN(100)": {"cell": "1.16 nm², 104 atoms before the gas, 3×3 k-points and 510 eV", "whole_molecule": {"held_by": "1 bond between its N and the face's Ti", "shortest_distances_Å": {"its N to the face's Ti": 2.37}, "bader_charge_of_the_bound_molecule_e": -0.05, "binding_energy_eV": {"r²SCAN+rVV10": -1.35, "rev-vdW-DF2": -1.16, "optB88-vdW": -1.31, "spread": "0.19 eV (14%)"}, "vibrations": "calculated", "desorption": {"log10_prefactor_per_second_at_250_C": 17.6, "log10_rate_constant_per_second": {"r²SCAN+rVV10": [2.8, 5.7, 7.6], "rev-vdW-DF2": [5.0, 7.5, 9.1], "optB88-vdW": [3.2, 6.0, 7.9], "spread": [2.2, 1.8]}}}, "fastest_reaction_by_r²SCAN+rVV10_at_250_C": {"equation": "aniline → NHPh* + H*, by N–H scission, with the H going to the face's N", "doubts": ["Some of these results are doubtful; see the notes after them."], "sort": "scission of its N–H bond at the face's N", "lengths_at_its_top_Å": {"N–H, parting": 1.37, "H–N, forming": 1.25}, "bader_charge_of_the_gas's_atoms_at_its_end_e": -0.31, "reaction_energy_eV": {"r²SCAN+rVV10": -0.71, "rev-vdW-DF2": -0.42, "optB88-vdW": -0.57, "spread": "0.29 eV (41%)"}, "vibrations": "calculated and estimated", "log10_prefactor_per_second_at_250_C": 12.7, "notes_on_the_results": {"doubts": ["By r²SCAN+rVV10 at 250 °C its H could return within a second, so its rate holds only if that H is carried off."]}}, "other_reactions": [{"equation": "aniline → C₆H₆N* + H*, by C–H scission, on the face's metal atoms", "doubts": ["Some of these results are doubtful; see the notes after them."], "r²SCAN+rVV10": {"reaction_energy_eV": -0.55}, "notes_on_the_results": {"doubts": ["Its reaction energy is that of a lower form of the product, to which no way was calculated."]}}, {"equation": "aniline → C₆H₆N* + H*, by C–H scission, with the H going to the face's N", "r²SCAN+rVV10": {"reaction_energy_eV": -0.03}, "notes_on_the_results": {"doubts": ["At 250 °C its product mostly falls back."]}}]}, "HfO₂": {"cell": "1.19 nm², 105 atoms before the gas, 1×1 k-points and 540 eV", "whole_molecule": {"held_by": "1 bond between its N and the face's Hf and 1 hydrogen bond between its H and the face's O", "shortest_distances_Å": {"its N to the face's Hf": 2.45, "its H to the face's O": 1.93}, "bader_charge_of_the_bound_molecule_e": 0.05, "binding_energy_eV": {"r²SCAN+rVV10": -1.4, "rev-vdW-DF2": -1.18, "optB88-vdW": -1.42, "HSE06-D3(BJ)": -1.54}, "vibrations": "calculated", "desorption": {"log10_prefactor_per_second_at_250_C": 18.3, "log10_rate_constant_per_second": {"r²SCAN+rVV10": [6.0, 8.0], "rev-vdW-DF2": [5.7, 8.1, 9.7], "optB88-vdW": [2.8, 5.8, 7.8], "HSE06-D3(BJ)": [1.4, 6.9], "ωB97M-V": [1.9, 7.2]}}}, "fastest_reaction_by_r²SCAN+rVV10_at_250_C": {"equation": "OH* + aniline → NHPh* + H₂O", "sort": "condensation of its N–H with the face's O–H group", "lengths_at_its_top_Å": {"N–H, parting": 1.44, "H–O, forming": 1.11, "Hf–N, forming": 2.28}, "reaction_energy_with_the_by_product_in_the_gas_eV": {"r²SCAN+rVV10": 0.28, "rev-vdW-DF2": 0.39, "optB88-vdW": 0.29, "HSE06-D3(BJ)": 0.1, "ωB97M-V": 0.25, "spread": "0.29 eV (104%)"}, "desorption_barrier_of_the_by_product_eV": {"r²SCAN+rVV10": 0.63, "rev-vdW-DF2": 0.58, "optB88-vdW": 0.65, "HSE06-D3(BJ)": 0.58, "ωB97M-V": 0.6, "spread": "0.07 eV (11%)"}, "vibrations": "calculated", "log10_prefactor_per_second_at_250_C": 13.2}, "other_reactions": [{"equation": "aniline → aniline*, which only swaps a proton with the face", "doubts": ["Some of these results are doubtful; see the notes after them."], "r²SCAN+rVV10": {"reaction_energy_eV": -1.37}, "notes_on_the_results": {"doubts": ["At 250 °C its product mostly falls back.", "Its saddle is very loose, or another motion's.", "Bonds other than its own changed too, and the energies include that.", "Its product is the whole molecule again, so its energy is no scission's, and its rate is only that of the swap."]}}]}}, "inhibitor_layers": {"TiN(100)": {"form": "a layer of C₆H₆N from aniline, held by N–Ti bonds (aniline → C₆H₆N* + ½ H₂)", "doubts": ["Some of these results are doubtful; see the notes after them."], "molecules_in_the_cell": 8, "height_Å": 6.5, "bonds_to_the_face": {"N–Ti": {"for_each_molecule": 1.0, "mean_Å": 1.97}}, "share_of_the_face_hidden_from_above": 0.92, "widest_opening_from_above_Å": 0.9, "widest_opening_with_one_missing_Å": 2.0, "energy_of_adding_the_first_eV": {"r²SCAN+rVV10": -1.27, "rev-vdW-DF2": -0.99, "optB88-vdW": -1.19, "spread": "0.28 eV (22%)"}, "loss_by_H₂O": {"equation": "C₆H₆N* + H₂O → aniline + OH*", "note": "In r²SCAN+rVV10 its top is crossed far faster than this, and the rate is set by the escape of what leaves.", "reaction_energy_with_the_by_product_adsorbed_eV": {"r²SCAN+rVV10": -1.43, "rev-vdW-DF2": -1.23}, "reaction_energy_with_the_by_product_in_the_gas_eV": {"r²SCAN+rVV10": 0.3, "rev-vdW-DF2": 0.34, "optB88-vdW": 0.52, "spread": "0.22 eV (73%)"}, "the_same_with_the_product_settled_to_a_lower_form_which_the_rates_do_not_use_eV": {"r²SCAN+rVV10": 0.02, "rev-vdW-DF2": 0.1, "optB88-vdW": 0.26, "spread": "0.24 eV"}, "vibrations": "calculated"}, "notes_on_the_results": {"doubts": ["The program warned of the cell with 4 molecules (density in vacuum).", "The program warned of the cell with 5 molecules (density in vacuum).", "The program warned of the cell with 6 molecules (density in vacuum).", "The program warned of the cell with 7 molecules (density in vacuum).", "The program warned of the cell with 8 molecules (density in vacuum).", "The program warned of the cell with 9 molecules (density in vacuum).", "The program warned of the layer with a hole (density in vacuum)."]}}, "HfO₂": {"form": "a layer of C₆H₆N from aniline, held by N–Hf bonds, in place of some of the face's OH (aniline + OH* → C₆H₆N* + H₂O)", "molecules_in_the_cell": 5, "molecules_per_nm2": 4.2, "height_Å": 4.2, "bonds_to_the_face": {"N–Hf": {"for_each_molecule": 1.6, "mean_Å": 2.26}}, "share_of_the_face_hidden_from_above": 0.95, "widest_opening_from_above_Å": 1.2, "widest_opening_with_one_missing_Å": 2.3, "face's_protons_left_in_the_cell": {"O–H": 3}, "energy_of_adding_the_first_eV": {"r²SCAN+rVV10": 0.23, "rev-vdW-DF2": 0.34, "optB88-vdW": 0.24, "HSE06-D3(BJ)": 0.04, "ωB97M-V": 0.19, "spread": "0.30 eV (130%)"}, "loss_by_heat": {"equation": "C₆H₆N* + H* → aniline", "doubts": ["Some of these results are doubtful; see the notes after them."], "reaction_energy_with_the_by_product_in_the_gas_eV": {"r²SCAN+rVV10": 1.11, "rev-vdW-DF2": 0.84, "optB88-vdW": 1.06, "HSE06-D3(BJ)": 1.26, "ωB97M-V": 1.13, "spread": "0.42 eV (38%)"}, "vibrations": "calculated and estimated", "log10_rate_per_molecule_per_second": {"r²SCAN+rVV10": [4.8, 6.9], "rev-vdW-DF2": [6.7, 8.0], "optB88-vdW": [0.9, 4.2, 6.4], "HSE06-D3(BJ)": [0.2, 5.9], "ωB97M-V": [0.3, 3.7, 6.0]}, "notes_on_the_results": {"doubts": ["A stretch of its way has no located saddle, and a higher one may lie there.", "Its top has no imaginary vibration among the atoms that were moved, so it's very flat, or needs more of the face to move.", "The layer is crowded, in that its weakest molecule gains 0.5 eV less than a lone one in r²SCAN+rVV10. Any one molecule's loss can relieve that, so a fast loss may only thin the layer."]}}, "loss_by_H₂O": {"equation": "C₆H₆N* + H₂O → aniline + OH*", "doubts": ["Some of these results are doubtful; see the notes after them."], "reaction_energy_with_the_by_product_in_the_gas_eV": {"r²SCAN+rVV10": -0.2, "rev-vdW-DF2": -0.23, "optB88-vdW": -0.03, "HSE06-D3(BJ)": 0.04, "ωB97M-V": -0.04, "spread": "0.27 eV (135%)"}, "vibrations": "calculated", "notes_on_the_results": {"doubts": ["A stretch of its way has no located saddle, and a higher one may lie there.", "One of its bonds parts where no saddle was located, so its saddle is that of another stage.", "The layer is crowded, in that its weakest molecule gains 0.5 eV less than a lone one in r²SCAN+rVV10. Any one molecule's loss can relieve that, so a fast loss may only thin the layer."]}}, "notes_on_the_results": {"doubts": ["At 200 °C, with the inhibitor at 100 Pa and what it gives off at 0.1 Pa, this layer's free energy is about 1.2 eV a cell above that of the clean face, by r²SCAN+rVV10 and a lone molecule's thermal terms. So it would fill only with more of the inhibitor, or less of that gas."]}}}, "precursor_on_a_full_layer": {"TiN(100)": {"cell": "1.78 nm², with 264 atoms in the slab and its layer, 2×2 k-points and a cutoff of 510 eV", "not_searched": ["The clean face's reaction Hf(NMe₂)₄ → C₈H₂₃HfN₄* + H*, by C–H scission, with the H going to the face's N wasn't searched here.", "The clean face's reaction Hf(NMe₂)₄ → Hf(NMe₂)₃* + NMe₂* wasn't searched here."], "whole_molecule": {"held_by": "no bond or hydrogen bond, going by distances", "shortest_distances_Å": {"its Hf to an inhibitor's H": 3.19}, "height_of_its_Hf_above_the_undisturbed_layer's_highest_heavy_atom_Å": 3.8, "bader_charge_of_the_bound_molecule_e": 0.01, "binding_energy_eV": {"r²SCAN+rVV10": -0.69, "rev-vdW-DF2": -0.58, "optB88-vdW": -0.86, "spread": "0.28 eV (41%)"}, "vibrations": "estimated", "desorption": {"log10_rate_constant_per_second": {"r²SCAN+rVV10": [12.2, "at once", "at once"], "rev-vdW-DF2": ["at once", "at once", "at once"], "optB88-vdW": [10.1, 11.9, 13.0]}}}}}, "precursor_on_a_layer_with_one_molecule_missing": {"TiN(100)": {"cell": "1.78 nm², with 251 atoms in the slab and its layer, 2×2 k-points and a cutoff of 510 eV", "not_searched": ["The clean face's reaction Hf(NMe₂)₄ → C₈H₂₃HfN₄* + H*, by C–H scission, with the H going to the face's N wasn't searched here.", "The clean face's reaction Hf(NMe₂)₄ → Hf(NMe₂)₃* + NMe₂* wasn't searched here.", "The products of scission of one of its C–H bonds on the face's metal atoms didn't keep their bonds as DFT relaxed them."], "whole_molecule": {"held_by": "no bond or hydrogen bond, going by distances", "shortest_distances_Å": {"its H to an inhibitor's H": 2.11}, "height_of_its_Hf_above_the_undisturbed_layer's_highest_heavy_atom_Å": 2.8, "bader_charge_of_the_bound_molecule_e": 0.0, "binding_energy_eV": {"r²SCAN+rVV10": -0.7, "rev-vdW-DF2": -0.59, "optB88-vdW": -0.9, "spread": "0.31 eV (44%)"}, "vibrations": "estimated", "desorption": {"log10_rate_constant_per_second": {"r²SCAN+rVV10": [12.0, "at once", "at once"], "rev-vdW-DF2": ["at once", "at once", "at once"], "optB88-vdW": [9.8, 11.6, 12.8]}}}}}, "comparison": {"about": "These are calculated steps on ideal slabs, and no forecast of whether or where a film grows, even where the methods agree. A rule that we built on such steps called 22 of 50 published cases of selective deposition rightly (44%), where always saying “no selectivity” gets 25. What follows comes from the same states as the rates above. The precursor's uptake is how often an empty site gains it for at least a second. Where the bound molecule stays that long, every collision is assumed to count, less any that a calculated saddle before that state turns back. Otherwise it's the collisions times the chance of its likeliest reaction that leaves its central atom there. It has a range where a product can fall back or carry that atom off, or where the whole molecule, if it ignored its neighbours, would fill most sites but leaves within a second, as the further step that uses that state up takes a second or no time. Where r²SCAN+rVV10 has a by-product leave within that second, its calculated exit is the further step, and gives no range. By our own criterion the inhibitor stays where a lone molecule takes the layer's form within 100 s at 100 Pa, and then can't return to the gas within a second. A form that loses an H to a metal, or an acidic one to a bare metallic nitride's N or a metal's adsorbed O (whose hop to the metal is assumed), stays instead unless it's over 0.2 eV uphill in free energy, with that H adsorbed or gone as H₂ at 0.1 Pa, and always where we lack the H's energy. The layer is then taken to be complete, unless heat removes one of its molecules, or takes one over the top of a scission on a metal (other than a β hydrogen's), within a second, which may only thin it, and the precursor then has no rate. Nor has it where a form that wouldn't last crosses such a top, or loses one of two fragments other than H, sooner than it returns to the gas. Otherwise, where no form stays the surface is taken to be clean, though a few molecules may still break there, and where only another form does, whose layer wasn't calculated, the precursor has no rate. A layer is full by our own cut-off on what a further molecule gains, and a missing molecule's site is as it was before the inhibitor came. Further bonds, cross-links and reactions of a molecule's leftover ligands are left out, and only a few sorts of loss were searched. A form that has given off a by-product is assumed not to return, though on a hydroxylated oxide it might, by taking a neighbouring OH's proton.", "the_inhibitor's_fate": {"TiN(100)": {"note": "These leave out its decomposition, which has no calculated rate.", "r²SCAN+rVV10": ["stays unless it decomposes", "stays unless it decomposes", "stays unless it decomposes"], "rev-vdW-DF2": ["stays unless it decomposes", "stays unless it decomposes", "stays unless it decomposes"], "optB88-vdW": ["stays unless it decomposes", "stays unless it decomposes", "stays unless it decomposes"]}, "HfO₂": {"r²SCAN+rVV10": ["thins or decomposes", "thins or decomposes", "thins or decomposes"], "rev-vdW-DF2": ["thins or decomposes", "thins or decomposes", "thins or decomposes"], "optB88-vdW": ["thins or decomposes", "thins or decomposes", "thins or decomposes"], "HSE06-D3(BJ)": ["thins or decomposes", "thins or decomposes", "thins or decomposes"], "ωB97M-V": ["reacts too slowly to stay", "thins or decomposes", "thins or decomposes"]}}, "log10_of_the_precursor's_uptake_on_TiN(100)_over_that_on_HfO₂": {"without the inhibitor": {"r²SCAN+rVV10": [0.0, 0.0, 0.0], "rev-vdW-DF2": [0.0, 0.0, 0.1], "optB88-vdW": [0.0, 0.0, 0.0], "spread": [0.0, 0.0, 0.1]}}, "at_250_C": {"without the inhibitor": "By r²SCAN+rVV10, on TiN(100) the precursor binds by 3.0 eV and stays, and is assumed to be taken up at every collision, which is an upper limit, as any barrier on its way in is left out. On HfO₂ the precursor is taken up by reacting (O–H* + Hf(NMe₂)₄ → O–Hf(NMe₂)₃* + HNMe₂), at about 10^4 s⁻¹. Its calculated uptake is within tenfold on the two by all 3 methods. It's over 1 s⁻¹ on both by all 3 methods."}}, "run_times": {"about": "Measured hours of all the calculations that this pair draws on, most of which other records share. A card is a GPU.", "programs": ["dft", "dft", "PET-MAD-S 1.6.0", "simple-dftd3 1.7"], "r²SCAN+rVV10": {"core_hours": 1645.09}, "rev-vdW-DF2": {"core_hours": 178.27}, "optB88-vdW": {"core_hours": 175.12}, "HSE06-D3(BJ)": {"core_hours": 34.07, "card_hours": 0.3}, "ωB97M-V": {"core_hours": 98.83, "card_hours": 0.68}, "searches, and other runs": {"core_hours": 964.4, "card_hours": 0.39}}}